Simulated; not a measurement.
{"formula": "C6H9N5Pd", "space_group": "P-1", "property": "Bader charges", "method": {"name": "r²SCAN+rVV10, with Bader's analysis of the density", "program": "our DFT code", "known_error": "In our tests on over 100 crystals, our DFT code's and VASP's mean charges of an element differed by 0.01 e in the median, and by about 0.3 e at most, in perchlorates, where our DFT code's match a calculation with all the electrons."}, "notes": ["Sites are numbered by element in the order of the structure's list, and are given only where an element's atoms differ by 0.05 e or more.", "A Bader charge is not an oxidation state: in a salt it's usually smaller, and in an alloy it also counts how the atoms share the space.", "Our own script averages the atoms' charges, and gives any maximum of the density on a bond between two like atoms of a non-metal or metalloid to those atoms.", "The remaining notes are on the crystal's structure and ground state.", "In a crystal of molecules, the gap in r²SCAN+rVV10 was typically 35 to 45% narrower than by G₀W₀ in our tests."], "values": {"mean_charges_e": {"Pd": 0.74, "C": 0.7, "N": -1.36, "H": 0.21}, "charges_of_unlike_sites_e": {"C1": -0.02, "C2": 0.87, "C3": 1.26, "C4": 0.88, "C5": 1.25, "C6": -0.02, "N1": -1.44, "N2": -1.28, "N3": -1.38, "N4": -1.27, "N5": -1.45, "H1": 0.06, "H2": 0.06, "H3": 0.47, "H4": 0.08, "H5": 0.06, "H6": 0.45, "H7": 0.52, "H8": 0.06, "H9": 0.1}, "mean_basin_volumes_Å3": {"Pd": 17.4, "C": 8.8, "N": 16.6, "H": 5.1}}, "structure": {"cell": {"a": 6.67, "b": 7.234, "c": 8.708, "alpha": 81.45, "beta": 85.28, "gamma": 74.02}, "sites": [["Pd", "2i", 0.2414, 0.0328, 0.0521], ["C", "2i", 0.1409, 0.2304, 0.5582], ["C", "2i", 0.186, 0.28, 0.1328], ["C", "2i", 0.1937, 0.1039, 0.7087], ["C", "2i", 0.3067, 0.9006, 0.2608], ["C", "2i", 0.3089, 0.7588, 0.8152], ["C", "2i", 0.364, 0.5649, 0.7606], ["N", "2i", 0.15, 0.4317, 0.1749], ["N", "2i", 0.1622, 0.1733, 0.8388], ["N", "2i", 0.2789, 0.9111, 0.6983], ["N", "2i", 0.2926, 0.7812, 0.9603], ["N", "2i", 0.3389, 0.826, 0.3876], ["H", "2i", 0.0259, 0.3641, 0.5801], ["H", "2i", 0.0807, 0.1587, 0.4782], ["H", "2i", 0.08, 0.3161, 0.829], ["H", "2i", 0.2828, 0.2637, 0.5038], ["H", "2i", 0.257, 0.5614, 0.6736], ["H", "2i", 0.301, 0.6554, 0.0326], ["H", "2i", 0.3038, 0.8738, 0.5869], ["H", "2i", 0.3604, 0.4517, 0.8574], ["H", "2i", 0.5213, 0.5356, 0.7065]], "relaxed_in": "r²SCAN+rVV10", "starting_structure": "a measured one from the Crystallography Open Database"}, "ground_state": {"method": "r²SCAN+rVV10", "program": "our DFT code", "energy_above_hull_meV_per_atom": 143, "magnetic_order": "none"}, "notes_on_the_results": {"notes": ["The remaining notes are on the crystal's structure and ground state.", "Its volume ends 5% smaller than in the measured structure from which it began. The calculation leaves out thermal and zero-point expansion."]}, "run_times": {"this_property": ["Our DFT code, r²SCAN+rVV10 single point with Bader charges (42 atoms, 100 k-points): 25 s on 16 vCPUs (AMD EPYC)."]}}